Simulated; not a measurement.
{"formula": "BaAlF5", "space_group": "P2_12_12_1", "property": "large polarons", "method": {"name": "r²SCAN, by Fröhlich's model and Feynman's solution of it, from the band masses, the Born charges and the vibrations at Γ", "program": "dft", "known_error": "In our tests on six simple semiconductors and halides, the electrons' coupling lay within 20% of the value that follows from measurements in five (listed by Devreese, arXiv:cond-mat/0004497) and was half of it in CuCl (whose measured phonon we took from memory), and holes, edges of d or f bands and compounds of Pb, Bi or Po weren't tested."}, "notes": ["Masses are in electron masses, at the polar phonons' energy from each band edge, and α is the Fröhlich coupling. The model leaves out short-range forces, which can trap a carrier whatever its α.", "The remaining notes are on the crystal's structure and ground state.", "The gap of a halide in r²SCAN is typically 25 to 35% too narrow, by our tests."], "caution": "Some of these results are doubtful; see the notes after them.", "values": {"electron_frohlich_coupling": 4.4, "electron_polaron_binding_meV": 200, "electron_polaron_mass_m_e": 1.5, "hole_frohlich_coupling": 21.2, "hole_polaron_binding_meV": null, "hole_polaron_mass_m_e": null, "mean_longitudinal_polar_phonon_meV": 43}, "structure": {"cell": {"a": 4.873, "b": 5.625, "c": 13.695}, "sites": [["Ba", "4a", 0.2272, 0.1592, 0.3422], ["Al", "4a", 0.1787, 0.1492, 0.0841], ["F", "4a", 0.0269, 0.8444, 0.4988], ["F", "4a", 0.0495, 0.8999, 0.0197], ["F", "4a", 0.1074, 0.6492, 0.3318], ["F", "4a", 0.15, 0.0484, 0.667], ["F", "4a", 0.2008, 0.5954, 0.6483]], "relaxed_in": "r²SCAN", "starting_structure": "a measured one from the Crystallography Open Database"}, "ground_state": {"method": "r²SCAN", "program": "dft", "energy_above_hull_meV_per_atom": 0, "magnetic_order": "none"}, "notes_on_the_results": {"notes": ["ε∞ is 2.21 and ε₀ is 8.32, and 1/ε∞ − 1/ε₀, as a mean over directions, is 0.332. The longitudinal polar modes that screen most lie between 20 and 88 meV. One mean stands for them only roughly.", "Electrons, at Γ: the conductivity mass is 0.50, and α uses ⟨√m⟩² = 0.50. Summed over the polar modes, α is 4.40, and with a mean phonon of 43 meV the length √(ħ/2mω) is 13.4 Å. The polaron is bound by 200 meV, and its mass is 1.5.", "Holes, at Γ: the conductivity mass is 8.8, and α uses ⟨√m⟩² = 12, over 2 bands. Summed over the polar modes, α is 21.21, and with a mean phonon of 43 meV the length √(ħ/2mω) is 2.8 Å. The polaron is bound by 2160 meV, and its mass is 160000. With the band's anisotropy, the coupling is taken to add to the polaron's mass as α = 31.04 would in a round band. The bands' mixing, which is left out, would make the polaron heavier. By direction and band, the masses run from about 2.5 to 80 or more, so one mass stands for them only roughly. The polaron's binding and mass count as no value, since so strongly coupled a carrier may well trap itself and hop, which a large polaron's model doesn't describe."]}, "run_times": {"this_property": ["r²SCAN DFPT Γ-point phonons, permittivity and Born charges with their ground state (28 atoms, 24 k-points, further k-points of its own for the field's response): 2.4 min on 16 vCPUs (AMD EPYC).", "r²SCAN single point with band energies (28 atoms, 24 k-points, bands at 56 k-points): 33 s on 16 vCPUs (AMD EPYC).", "Together these used 47 vCPU-minutes."]}}